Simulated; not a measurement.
{"film": "amorphous In–Ga–Zn oxide (In:Ga:Zn = 1:1:2)", "defect": "two H in an oxygen vacancy", "method": "Plane-wave PAW DFT in VASP 6.6.1, with the potentials In_d, Ga_d_GW, Zn, O and H, at 450 eV, in a periodic amorphous cell of about 72 metal atoms, made self-consistent at the one k-point (¼, ¼, ¼). Each run begins with a rough one in PBEsol, which in a charged cell gives a BRMIX warning, as it starts from neutral atoms. Every run is a single point at a structure that r²SCAN relaxed in our DFT code, in a cell that a learned potential had quenched. A defect's structure is a minimum from a search about one site. It needn't be the lowest there, nor its charge the stable one. The cell has one defect for about 100 O, and a uniform background cancels any charge. Its O are matched to the perfect film's by the least movement, which also names any vacant site, and a distance from the defect is from the nearest of that site and its H. r²SCAN and LAK are meta-GGAs, and HSE06 is a screened hybrid. A quadrupole coupling, as NMR sees it, is C_Q = eQV_zz/h, where V_zz is the largest principal value in size of the electric field gradient at the nucleus, with the atoms at rest and no spin. η is that tensor's asymmetry, from 0 to 1, and near 1 the sign of C_Q means little. Q is 2.85783 for ²H, −25.58 for ¹⁷O, 772 for ¹¹⁵In, 107 for ⁷¹Ga and 122 for ⁶⁷Zn, in mb (Pyykkö, Mol. Phys. 116, 1328, 2018), the last good to 8%. The cores are frozen, so their polarisation is left out. The atoms described are any H, any hydroxyl's O, the nearest metal to any H on metal and, where electrons are trapped, the nearby metal or pair of metals whose spheres gain most s electrons in r²SCAN. Beside an H, those must also match the metals that hold the electrons in our DFT code. If that leaves no O or no metal, the most changed one is added, which is that within 4 Å whose 1s level the defect moves most, up or down. In, Ga and Zn count as bonded to O within 2.65, 2.35 and 2.5 Å, and to H within 2.45, 2.2 and 2.25, and H to O within 1.3.", "film's_making": "The film is modelled by 8 cubic, periodic and stoichiometric cells of 162 atoms, with no surface and no hydrogen of their own. A learned potential cooled each from a melt, at 30 K/ps from 1,900 to 700 K, at no pressure. Most compositions were cooled more slowly, but those like this one then tend to crystallise. r²SCAN relaxed the cells to zero pressure, though a cube keeps a shear stress of about 1 GPa, and aged them: it put a vacancy (neutral, and +2) or a proton at each O, or a hydride beside each metal atom, relaxed, undid that and relaxed again, and kept any form that was over 0.04 eV lower with no O–O or metal–metal bond. A wider search can still find lower ones. A sputtered or ALD film isn't made so, and its structure may differ.", "known_errors": "Against PySCF's r²SCAN with all electrons in 11 small molecules, the gradients at In, Ga and Zn were on average 10 to 12% too small with the usual potentials, and 2 to 4% with semicore ones, which free the next s and p shells. With either they were about 4% too small at O, and 3% too large at H. In four cells of amorphous InGaZnO₄, semicore potentials raised In's by 10%, Ga's by 9% and Zn's by 4%. No value here is corrected for that. In five defects' cells with the usual potentials, a cutoff of 600 eV or four k-points moved an element's in r²SCAN by under 1% on average. No larger cell was tried, and no second code has repeated a film.", "lab_check": "Against seven measured couplings of Zn, Ga and O in crystalline oxides and hydroxides, r²SCAN's median miss was 20%, which misses our bar of 15%, LAK's 20% and HSE06's 18%. r²SCAN's were 20 to 26% too small at three Ga, 43% at the one Zn, and up to 17% too large at three O. With semicore potentials, which we tried afterwards, its median miss was 18%. We found none at In or H, or in a film.", "series": "Quadrupole couplings: pairs of H in oxygen vacancies in amorphous In–Ga–Zn oxide (In:Ga:Zn = 1:1:2)", "cell": {"name": "cell 3, site 109", "atoms_with_no_defect": "In18 Ga18 Zn36 O90", "side_Å": 12.61, "film's_density_g/cm³": 5.67}, "charge": "+2", "hydrogen_is": "one H on metal and a hydroxyl", "metals_about_the_vacant_site_in_the_perfect_film": "In2Zn2", "atoms_within_4_Å_of_the_defect_or_described_below,_by_their_numbers_in_this_cell,_xyz_in_Å": "the vacant site: 0.06 0.14 -0.30; H 161: 0.00 0.00 0.00; H 162: 0.06 -3.13 1.24; O 74: 0.18 -2.88 0.30; Zn 50: 1.22 -1.24 -0.12; O 111: -0.40 -4.56 2.35; In 7: -0.19 1.19 1.48; Ga 25: -1.45 -3.41 -0.47; In 16: -1.73 -0.18 -1.94; Zn 46: 1.26 -3.89 3.27; Zn 68: -0.54 -5.70 0.82; O 80: -2.61 -3.13 0.92; O 110: 1.13 -1.98 3.45; O 158: 1.66 -1.41 -1.97; O 135: -1.50 1.92 -1.80; O 157: 1.40 2.46 0.73; Zn 67: 2.38 -4.71 0.49; Zn 63: 2.38 1.99 -0.90; O 143: -1.56 0.07 2.61; O 147: -3.05 -0.15 -0.07; O 116: 2.74 -1.12 0.97; Ga 31: -1.91 -4.37 3.42; O 154: -2.01 -2.47 3.61; Zn 65: -2.58 -1.34 1.69; O 124: 1.57 1.81 -2.63; O 77: -1.46 -5.19 -0.90; Zn 60: -0.56 -1.26 3.98; O 153: -1.79 2.64 1.08; O 156: 2.87 -4.66 2.32; O 127: -1.67 -2.29 -1.93; Ga 22: 0.01 2.74 -2.56; O 137: 1.23 -6.06 -0.17; Zn 61: 1.71 -0.09 -3.38; O 128: 1.14 1.13 3.14; O 125: -0.47 -0.04 -3.80; O 141: 3.19 -3.53 -0.68; O 160: 3.82 0.84 -0.79; Zn 42: -3.47 1.60 0.67; In 14: 2.70 -0.69 2.98", "nuclei": [{"nucleus": "²H of atom 161", "is": "an H on metal", "neighbours_(and_how_many_O_each_metal_has)": "Zn at 1.74 Å (3 O), In at 1.90 Å (4 O); nearest O at 2.90 and 2.92 Å", "C_Q_MHz": {"r²SCAN": 0.046, "LAK": 0.047, "HSE06": 0.048}, "η": {"r²SCAN": 0.59, "LAK": 0.59, "HSE06": 0.61}}, {"nucleus": "²H of atom 162", "is": "a hydroxyl's H", "neighbours_(and_how_many_O_each_metal_has)": "nearest O at 0.983 and 1.86 Å; its O has Ga at 1.88 Å (4 O), Zn at 1.99 Å (3 O)", "C_Q_MHz": {"r²SCAN": 0.242, "LAK": 0.241, "HSE06": 0.243}, "η": {"r²SCAN": 0.07, "LAK": 0.07, "HSE06": 0.07}}, {"nucleus": "¹⁷O of atom 74", "is": "a hydroxyl's O", "neighbours_(and_how_many_O_each_metal_has)": "Ga at 1.88 Å (4 O), Zn at 1.99 Å (3 O); H at 0.983 Å", "from_the_defect_Å": 0.98, "in_the_perfect_film": "Ga at 1.82 Å (4 O), Zn at 1.89 Å (4 O), Zn at 2.03 Å (4 O)", "moved_from_there_Å": 0.43, "in_the_perfect_film_in_r²SCAN": {"C_Q_MHz": 5.12, "η": 0.52}, "C_Q_MHz": {"r²SCAN": 5.47, "LAK": -5.43, "HSE06": 5.62}, "η": {"r²SCAN": 0.89, "LAK": 0.98, "HSE06": 0.86}}, {"nucleus": "⁶⁷Zn of atom 50", "is": "the nearest metal to an H on metal", "neighbours": "O at 1.87, 1.91 and 1.99 Å; H at 1.74 Å; nearest metal Ga at 2.98 Å", "from_the_defect_Å": 1.74, "in_the_perfect_film": "O at 1.89, 1.92, 1.98 and 2.00 Å; nearest metal Zn at 2.84 Å", "moved_from_there_Å": 0.23, "in_the_perfect_film_in_r²SCAN": {"C_Q_MHz": 14.8, "η": 0.95}, "C_Q_MHz": {"r²SCAN": 19.5, "LAK": 19.4, "HSE06": 19.8}, "η": {"r²SCAN": 0.9, "LAK": 0.92, "HSE06": 0.95}}], "other_atoms_within_4_Å": {"columns": "the atom (and its neighbours), its distance from the defect in Å, C_Q in MHz in the perfect film in r²SCAN, the same here in r²SCAN, LAK and HSE06, and η here in r²SCAN", "rows": ["O 111 (GaZn2) 1.86 6.21 5.44 5.13 5.60 0.17", "In 7 (4 O and 1 H, was 5 O) 1.90 180 164 162 173 0.79", "Ga 25 (4 O) 2.30 -8.8 10.4 10.7 11.0 0.36", "In 16 (5 O, was 6 O) 2.45 -189 -240 -239 -254 0.87", "Zn 46 (4 O) 2.47 -15.1 -16.5 -16.7 -17.1 0.36", "Zn 68 (4 O) 2.68 18.9 20.5 21.0 21.0 0.63", "O 80 (Ga2Zn) 2.69 4.50 3.99 3.82 4.11 0.78", "O 110 (InZn2) 2.71 4.51 4.63 4.24 4.86 0.17", "O 158 (GaZn2) 2.78 4.16 4.95 4.61 5.17 0.47", "O 135 (InGaZn) 2.80 3.90 4.35 4.10 4.51 0.31", "O 157 (In3Zn) 2.87 -1.46 1.66 1.57 1.72 0.76", "Zn 67 (3 O, was 4 O) 2.91 15.2 54.9 56.1 55.6 0.15", "Zn 63 (4 O) 3.03 24.6 31.0 31.7 31.7 0.27", "O 143 (InZn3) 3.04 1.17 1.35 1.26 -1.44 0.95", "O 147 (In2Zn2) 3.05 -2.29 -2.34 -2.29 -2.50 0.55", "O 116 (In2Zn) 3.12 4.65 5.61 5.21 5.88 0.43", "Ga 31 (5 O) 3.19 -19.9 17.5 17.7 18.0 0.90", "O 154 (InGaZn2) 3.22 3.58 3.00 2.79 3.13 0.23", "Zn 65 (5 O) 3.22 -26.0 -26.4 -26.9 -27.5 0.64", "O 124 (GaZn2) 3.25 -3.35 3.36 3.09 3.53 0.63", "O 77 (GaZn2) 3.34 3.70 4.01 3.71 4.18 0.50", "Zn 60 (4 O) 3.37 -16.8 19.7 20.1 20.4 0.68", "O 153 (In2GaZn) 3.37 2.15 -2.01 -1.93 -2.09 0.90", "O 156 (Zn4) 3.38 -2.43 2.03 1.91 2.11 0.44", "O 127 (In2Ga) 3.40 3.29 -3.44 -3.23 -3.61 0.97", "Ga 22 (4 O) 3.45 16.4 15.6 15.6 16.3 0.60", "O 137 (InZn3) 3.46 2.54 2.34 2.18 2.43 0.79", "Zn 61 (5 O) 3.51 14.8 13.6 14.0 14.2 0.68", "O 128 (In4) 3.52 -1.90 -1.90 -1.78 -2.03 0.69", "O 125 (InGaZn2) 3.54 3.43 3.47 3.33 3.58 0.95", "O 141 (InGaZn) 3.69 3.68 4.39 4.07 4.55 0.26", "O 160 (GaZn2) 3.86 4.83 4.51 4.20 4.68 0.76", "Zn 42 (4 O) 3.88 -5.7 -5.0 -4.9 -5.0 0.36", "In 14 (6 O) 3.99 299 312 310 329 0.41"]}, "run_times": ["r²SCAN ground state, with core levels and field gradients, in VASP, 2 runs (162 to 163 atoms): 491 to 740 s each on 16 vCPUs (AMD EPYC, Intel Xeon).", "LAK ground state, with core levels and field gradients, in VASP (163 atoms): 652 s on 16 vCPUs (Intel Xeon).", "HSE06 ground state, with core levels and field gradients, in VASP (163 atoms): 2,965 s on 16 vCPUs (AMD EPYC)."]}